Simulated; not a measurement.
{"material": "amorphous SrTiO₃ on monolayer WS₂", "family": "amorphous insulators on monolayer channels", "design": {"channel": "WS2", "host": "Ti", "guest": "Sr", "share": 0.5, "nitrogen": 0}, "what": "one periodic stack of amorphous SrTiO₃ and monolayer WS₂, with two interfaces", "formula": "Sr23Ti23W12H8O73S24", "method": "A stack is periodic, with one perfect trigonal prismatic sheet of 12 formula units between the two faces of a film of the insulator. The film was melted and quenched alone by the learned potential PET-MAD, with every mass set to 25 u, and four hydrogens on each face, which extra anions balance (two H₂O in an oxide). Restraints kept it within 21 Å, the anions apart, and each hydrogen on an anion near its face. That potential, with D3's dispersion, laid the sheet on the film and set the stack's height. Then r²SCAN+rVV10 relaxed its atoms for up to about eight steps at Γ, and r²SCAN at one other k-point lined up the sheet and the film's middle by the potentials at their atoms. The insulator's edges are medians over 6 cells of the glass alone, which PET-MAD quenched and r²SCAN relaxed. They are from PBE0 with 1/ε∞ of exact exchange, in one snapshot of PET-MAD's zero-point and 300 K vibrations. The sheet is cut from the 2H crystal, as r²SCAN+rVV10 relaxes that. Its edges are the free sheet's in HSE06, each moved as spin–orbit coupling moves r²SCAN's. The code is our DFT code, but for the crystal, the spin–orbit shifts and the glass's ε∞, which are VASP's.", "check_against_measurements": {"summary": "This method failed its check, against 20 barriers for holes by photoemission on MoS₂ and WS₂ of one or more layers. A change of insulator was 1.31 eV off (root mean square), where 0.5 was allowed and predicting no change gives 1.28. The values were 1.0 eV off, and the worst, one each of TiO₂ and ZnO, 2.5 eV. Three changes of channel on silica were 0.95 eV off, against 0.57. Six conduction edges by internal photoemission were from 0.4 eV too low to 1.4 eV too high. These figures are from before hydrogen was tethered to the anions in the melt. The channel's gap, which the barrier for electrons subtracts, is unchecked, as are the density, the permittivity and the bonds.", "properties": {}}, "caveats": ["The barriers rest on the dipoles of the film's faces, which the potential and the assumed amount of hydrogen set, and the standard errors leave that out. The potential feels no long-range field, and nothing keeps a film unpolarised. So a stack's barriers are for the film's middle, between faces whose own can differ by 2 eV. An insulator that is grown on a sheet may meet it quite differently, and its screening of the sheet's gap isn't included.", "A stack has a gap if r²SCAN gives it over 0.3 eV at its one k-point. The others are averaged in, and the mean is unsound if they are the majority.", "By our own rule, a cell is partly crystallised if its cations' strongest Bragg peak is over half a perfect crystal's. Glassy ones have 0.15 to 0.4 of it, and some lie between.", "The hybrid's gaps of these glasses can miss those of real films by about 2 eV either way. Silica's is 9.9 eV against a measured 8.9 (Afanas'ev and Stesmans, 2000).", "The quick quench leaves defects in some films, such as molecules of water, or silicon with under four anions."], "this_stack": {"electron_barrier_ev": 3.023, "hole_barrier_ev": 0.635, "r2scan_gap_at_one_k_point_ev": 1.59}, "mean_of_all_stacks": {"electron_barrier_ev": 2.744, "hole_barrier_ev": 0.913, "percent_with_a_gap": 100.0}, "partly_crystallised": false, "strongest_bragg_peak_of_the_cations": 0.339, "closest_pair_across_without_hydrogen": {"atoms": "S–O", "angstrom": 2.89}, "hydrogens_on_no_anion": 0, "oxygens_with_two_or_more_hydrogens": 0, "quench_ps": 15.0, "structure_from_learned_potential": {"lattice_angstrom": [[10.97, 0.0, 0.0], [-5.485, 9.5, 0.0], [0.0, 0.0, 24.843]], "sites_fractional": [["W", 0.1708, 0.6669, 0.0486], ["S", 0.8362, 0.3331, 0.9855], ["S", 0.837, 0.3323, 0.1115], ["W", 0.337, 0.9988, 0.0485], ["S", 0.0037, 0.6664, 0.9861], ["S", 0.0042, 0.6656, 0.1123], ["W", 0.1701, 0.1656, 0.0487], ["S", 0.8389, 0.8315, 0.9876], ["S", 0.8355, 0.8328, 0.1119], ["W", 0.3377, 0.4979, 0.048], ["S", 0.0029, 0.1654, 0.9856], ["S", 0.0033, 0.1663, 0.1115], ["W", 0.5036, 0.8336, 0.0478], ["S", 0.1713, 0.5, 0.9869], ["S", 0.1711, 0.4986, 0.1105], ["W", 0.5032, 0.3328, 0.0481], ["S", 0.1701, 0.9983, 0.9865], ["S", 0.1718, 0.0002, 0.112], ["W", 0.67, 0.665, 0.0483], ["S", 0.3363, 0.3312, 0.9853], ["S", 0.3369, 0.3322, 0.1114], ["W", 0.8362, 0.9994, 0.049], ["S", 0.5045, 0.6665, 0.9848], ["S", 0.5026, 0.6666, 0.1099], ["W", 0.6705, 0.1659, 0.0482], ["S", 0.3367, 0.8329, 0.9852], ["S", 0.3374, 0.8323, 0.1109], ["W", 0.8369, 0.4993, 0.0488], ["S", 0.5032, 0.1656, 0.9852], ["S", 0.5043, 0.1672, 0.1104], ["W", 0.0046, 0.8326, 0.05], ["S", 0.6702, 0.4988, 0.9854], ["S", 0.6692, 0.4991, 0.1113], ["W", 0.0025, 0.3319, 0.0485], ["S", 0.6705, 0.9996, 0.9853], ["S", 0.6691, 0.9992, 0.1114], ["Sr", 0.6644, 0.0403, 0.5612], ["Ti", 0.2199, 0.1122, 0.4445], ["O", 0.7967, 0.6962, 0.4496], ["Ti", 0.0099, 0.1087, 0.556], ["Ti", 0.5227, 0.8442, 0.7064], ["O", 0.9189, 0.082, 0.2472], ["O", 0.5693, 0.5334, 0.5152], ["O", 0.608, 0.515, 0.3938], ["O", 0.3594, 0.6529, 0.7115], ["O", 0.2291, 0.6414, 0.5887], ["Ti", 0.5874, 0.6131, 0.4482], ["Sr", 0.2204, 0.3872, 0.4232], ["O", 0.1968, 0.82, 0.3012], ["O", 0.3349, 0.0171, 0.456], ["O", 0.7844, 0.7316, 0.7801], ["Sr", 0.935, 0.6129, 0.2697], ["O", 0.3336, 0.0258, 0.8149], ["O", 0.9456, 0.3873, 0.7786], ["O", 0.7444, 0.2029, 0.8467], ["O", 0.9141, 0.8023, 0.6771], ["Ti", 0.9262, 0.3372, 0.3668], ["Ti", 0.6439, 0.3324, 0.6404], ["O", 0.0948, 0.4081, 0.3325], ["O", 0.2035, 0.2984, 0.8493], ["Ti", 0.7745, 0.7702, 0.3637], ["Sr", 0.1841, 0.7973, 0.3975], ["O", 0.8996, 0.9528, 0.3453], ["O", 0.6217, 0.9393, 0.7635], ["O", 0.5099, 0.809, 0.2323], ["O", 0.0837, 0.7488, 0.7838], ["O", 0.4096, 0.5542, 0.6107], ["Sr", 0.8606, 0.0615, 0.4387], ["O", 0.8962, 0.8073, 0.243], ["Sr", 0.7042, 0.7222, 0.5963], ["O", 0.2834, 0.2211, 0.7587], ["Sr", 0.1321, 0.325, 0.2431], ["O", 0.8212, 0.4258, 0.3578], ["Ti", 0.3105, 0.9073, 0.515], ["Ti", 0.9593, 0.7954, 0.493], ["O", 0.1891, 0.3745, 0.6825], ["Sr", 0.9398, 0.7735, 0.8537], ["Sr", 0.9818, 0.4385, 0.5187], ["Sr", 0.5651, 0.7849, 0.8399], ["O", 0.6075, 0.4018, 0.7585], ["Sr", 0.5719, 0.1533, 0.7657], ["O", 0.1792, 0.0752, 0.2662], ["O", 0.1062, 0.5397, 0.2334], ["O", 0.9802, 0.3383, 0.4341], ["O", 0.33, 0.7486, 0.8236], ["O", 0.2035, 0.2089, 0.5798], ["Sr", 0.8689, 0.5588, 0.7324], ["O", 0.4669, 0.2975, 0.854], ["O", 0.6735, 0.4638, 0.2487], ["Sr", 0.0376, 0.7103, 0.6193], ["O", 0.7862, 0.1573, 0.3607], ["O", 0.7139, 0.3921, 0.4666], ["O", 0.3756, 0.9093, 0.7208], ["Ti", 0.82, 0.848, 0.7236], ["O", 0.9133, 0.9102, 0.5314], ["O", 0.3671, 0.2712, 0.4841], ["Ti", 0.6833, 0.4436, 0.5324], ["Ti", 0.2291, 0.546, 0.6585], ["O", 0.6424, 0.7701, 0.6874], ["O", 0.4937, 0.5501, 0.8104], ["O", 0.9324, 0.0702, 0.6216], ["Ti", 0.3725, 0.6316, 0.552], ["O", 0.7881, 0.5048, 0.845], ["Ti", 0.5957, 0.4626, 0.8215], ["O", 0.1253, 0.8242, 0.5315], ["O", 0.0959, 0.1539, 0.4753], ["O", 0.2742, 0.4576, 0.5186], ["O", 0.5146, 0.3429, 0.5795], ["O", 0.5492, 0.7759, 0.5355], ["O", 0.4389, 0.1157, 0.3195], ["O", 0.8438, 0.6153, 0.5466], ["Ti", 0.2917, 0.1762, 0.8241], ["O", 0.0619, 0.5332, 0.6736], ["Sr", 0.4712, 0.4846, 0.7042], ["O", 0.8014, 0.9045, 0.8755], ["O", 0.4423, 0.8515, 0.3752], ["O", 0.2611, 0.2024, 0.3831], ["Ti", 0.8215, 0.5471, 0.4115], ["O", 0.984, 0.615, 0.4472], ["Sr", 0.3248, 0.6546, 0.2962], ["O", 0.4273, 0.6143, 0.4309], ["Ti", 0.3935, 0.0014, 0.6487], ["O", 0.7407, 0.2951, 0.6894], ["O", 0.9102, 0.1875, 0.5323], ["O", 0.3749, 0.4751, 0.2638], ["Sr", 0.6089, 0.6447, 0.2242], ["O", 0.8851, 0.6864, 0.3546], ["O", 0.3813, 0.9853, 0.2143], ["Sr", 0.4657, 0.3596, 0.3166], ["O", 0.4241, 0.0027, 0.5705], ["Ti", 0.2701, 0.8487, 0.7864], ["Sr", 0.9386, 0.1283, 0.8303], ["O", 0.3275, 0.7654, 0.4824], ["Ti", 0.5012, 0.8253, 0.4381], ["O", 0.4644, 0.182, 0.6692], ["O", 0.557, 0.9606, 0.6496], ["O", 0.1083, 0.03, 0.8586], ["O", 0.0357, 0.4274, 0.8768], ["O", 0.7427, 0.3353, 0.5757], ["Ti", 0.9812, 0.9741, 0.2741], ["Sr", 0.6844, 0.9756, 0.2955], ["O", 0.6723, 0.8131, 0.4198], ["Sr", 0.5707, 0.1608, 0.4062], ["O", 0.6476, 0.732, 0.3139], ["Ti", 0.2967, 0.9985, 0.2776], ["O", 0.0636, 0.9127, 0.4387], ["O", 0.2133, 0.9357, 0.6452], ["Sr", 0.1429, 0.1015, 0.6768], ["O", 0.6943, 0.5106, 0.6548], ["Sr", 0.2154, 0.5023, 0.7966], ["Sr", 0.9273, 0.2471, 0.688], ["Ti", 0.3627, 0.3484, 0.5461], ["O", 0.9309, 0.0376, 0.7406], ["Ti", 0.8644, 0.3816, 0.8417], ["O", 0.6098, 0.0053, 0.4636], ["H", 0.6559, 0.3933, 0.222], ["H", 0.1317, 0.5801, 0.198], ["H", 0.4712, 0.855, 0.2108], ["H", 0.4396, 0.0678, 0.1931], ["H", 0.1153, 0.0535, 0.8963], ["H", 0.2287, 0.33, 0.8858], ["H", 0.0525, 0.4355, 0.915], ["H", 0.8053, 0.9258, 0.9132]]}, "structure_after_r2scan": {"lattice_angstrom": [[10.97, 0.0, 0.0], [-5.485, 9.5, 0.0], [0.0, 0.0, 24.843]], "sites_fractional": [["W", 0.2519, 0.7206, 0.0488], ["S", 0.9158, 0.3867, 0.9876], ["S", 0.9171, 0.3862, 0.1134], ["W", 0.4181, 0.0539, 0.049], ["S", 0.0839, 0.7211, 0.9866], ["S", 0.0866, 0.7212, 0.1132], ["W", 0.252, 0.2207, 0.0494], ["S", 0.921, 0.8875, 0.9872], ["S", 0.9188, 0.888, 0.1134], ["W", 0.4181, 0.5531, 0.049], ["S", 0.084, 0.2203, 0.9865], ["S", 0.0849, 0.2205, 0.1128], ["W", 0.5849, 0.8876, 0.0486], ["S", 0.2512, 0.5531, 0.986], ["S", 0.2525, 0.5544, 0.1123], ["W", 0.5848, 0.3872, 0.0494], ["S", 0.2516, 0.0541, 0.9861], ["S", 0.253, 0.0554, 0.1129], ["W", 0.7531, 0.7213, 0.0496], ["S", 0.4184, 0.3868, 0.9859], ["S", 0.4185, 0.3876, 0.1128], ["W", 0.9177, 0.0533, 0.05], ["S", 0.5852, 0.7196, 0.9859], ["S", 0.5852, 0.7218, 0.1113], ["W", 0.7507, 0.22, 0.0499], ["S", 0.418, 0.8875, 0.9852], ["S", 0.4187, 0.8866, 0.1112], ["W", 0.9183, 0.5541, 0.0503], ["S", 0.5855, 0.221, 0.986], ["S", 0.5837, 0.22, 0.1128], ["W", 0.0863, 0.8884, 0.0504], ["S", 0.7525, 0.5544, 0.9866], ["S", 0.7511, 0.5542, 0.1131], ["W", 0.0841, 0.3874, 0.0498], ["S", 0.7523, 0.0554, 0.9865], ["S", 0.7502, 0.0525, 0.113], ["Sr", 0.6395, 0.0187, 0.5593], ["Ti", 0.1906, 0.0938, 0.4422], ["O", 0.7732, 0.6782, 0.4463], ["Ti", 0.9862, 0.092, 0.5552], ["Ti", 0.5067, 0.8388, 0.7067], ["O", 0.8863, 0.0531, 0.2409], ["O", 0.5475, 0.5177, 0.5136], ["O", 0.5818, 0.4846, 0.3945], ["O", 0.345, 0.6434, 0.7126], ["O", 0.199, 0.6142, 0.5906], ["Ti", 0.5636, 0.5923, 0.4453], ["Sr", 0.1935, 0.3714, 0.4236], ["O", 0.1692, 0.7958, 0.2966], ["O", 0.3077, 0.999, 0.453], ["O", 0.7729, 0.7323, 0.7812], ["Sr", 0.906, 0.586, 0.269], ["O", 0.2966, 0.0069, 0.813], ["O", 0.9003, 0.3475, 0.7867], ["O", 0.7777, 0.216, 0.8803], ["O", 0.8918, 0.7788, 0.6764], ["Ti", 0.8992, 0.317, 0.3657], ["Ti", 0.621, 0.3185, 0.6385], ["O", 0.0703, 0.393, 0.3327], ["O", 0.1661, 0.2903, 0.8421], ["Ti", 0.7572, 0.7557, 0.3634], ["Sr", 0.1566, 0.7835, 0.3942], ["O", 0.8762, 0.9347, 0.3399], ["O", 0.6091, 0.9472, 0.7624], ["O", 0.4812, 0.7828, 0.2314], ["O", 0.063, 0.7147, 0.7854], ["O", 0.3908, 0.5401, 0.614], ["Sr", 0.8352, 0.0438, 0.4384], ["O", 0.8625, 0.7759, 0.2379], ["Sr", 0.6794, 0.7029, 0.598], ["O", 0.2763, 0.212, 0.7564], ["Sr", 0.1021, 0.2964, 0.2481], ["O", 0.7966, 0.4071, 0.3563], ["Ti", 0.2864, 0.8893, 0.5117], ["Ti", 0.934, 0.7792, 0.4927], ["O", 0.165, 0.3607, 0.6849], ["Sr", 0.9238, 0.7615, 0.8532], ["Sr", 0.9545, 0.4217, 0.5167], ["Sr", 0.5546, 0.7691, 0.8325], ["O", 0.5886, 0.3852, 0.7638], ["Sr", 0.5369, 0.141, 0.7582], ["O", 0.1465, 0.0477, 0.2617], ["O", 0.0776, 0.5106, 0.2302], ["O", 0.9507, 0.3164, 0.4333], ["O", 0.3241, 0.747, 0.8208], ["O", 0.1816, 0.192, 0.5783], ["Sr", 0.8405, 0.5371, 0.7334], ["O", 0.4293, 0.2717, 0.8587], ["O", 0.6414, 0.4332, 0.2479], ["Sr", 0.017, 0.692, 0.6186], ["O", 0.7612, 0.1364, 0.3586], ["O", 0.6973, 0.3747, 0.4668], ["O", 0.3531, 0.8966, 0.7191], ["Ti", 0.8076, 0.8383, 0.7219], ["O", 0.8861, 0.8941, 0.5297], ["O", 0.3441, 0.2517, 0.4803], ["Ti", 0.6629, 0.4302, 0.5312], ["Ti", 0.2088, 0.5333, 0.661], ["O", 0.6262, 0.7638, 0.6899], ["O", 0.4795, 0.5323, 0.8154], ["O", 0.9124, 0.053, 0.6217], ["Ti", 0.3505, 0.6109, 0.5554], ["O", 0.759, 0.4888, 0.8532], ["Ti", 0.5685, 0.4359, 0.8281], ["O", 0.1022, 0.8105, 0.5297], ["O", 0.071, 0.138, 0.4753], ["O", 0.259, 0.4412, 0.5186], ["O", 0.4945, 0.3232, 0.5759], ["O", 0.5222, 0.7596, 0.5392], ["O", 0.3994, 0.0885, 0.3211], ["O", 0.822, 0.6048, 0.5456], ["Ti", 0.262, 0.1611, 0.8227], ["O", 0.0476, 0.5269, 0.6829], ["Sr", 0.4485, 0.4683, 0.7096], ["O", 0.7759, 0.8846, 0.8798], ["O", 0.4194, 0.8334, 0.3716], ["O", 0.2248, 0.1849, 0.381], ["Ti", 0.798, 0.5285, 0.4106], ["O", 0.9618, 0.5996, 0.446], ["Sr", 0.2943, 0.6301, 0.2963], ["O", 0.4043, 0.5962, 0.4279], ["Ti", 0.3693, 0.9837, 0.6456], ["O", 0.7188, 0.2831, 0.6885], ["O", 0.886, 0.1715, 0.5326], ["O", 0.3454, 0.4498, 0.2645], ["Sr", 0.5782, 0.6156, 0.2275], ["O", 0.8634, 0.668, 0.353], ["O", 0.3698, 0.9816, 0.213], ["Sr", 0.4348, 0.3349, 0.3187], ["O", 0.3996, 0.9815, 0.5684], ["Ti", 0.2487, 0.8338, 0.7851], ["Sr", 0.9022, 0.109, 0.8269], ["O", 0.3008, 0.7475, 0.4786], ["Ti", 0.474, 0.8042, 0.4349], ["O", 0.4416, 0.1653, 0.6666], ["O", 0.5371, 0.9489, 0.6488], ["O", 0.0804, 0.0207, 0.8596], ["O", 0.0432, 0.504, 0.8772], ["O", 0.7299, 0.331, 0.5763], ["Ti", 0.9483, 0.9455, 0.2679], ["Sr", 0.6553, 0.9476, 0.2968], ["O", 0.6485, 0.7954, 0.4184], ["Sr", 0.5459, 0.143, 0.4067], ["O", 0.6234, 0.7074, 0.3152], ["Ti", 0.2677, 0.9763, 0.2752], ["O", 0.0342, 0.8957, 0.4367], ["O", 0.1895, 0.9197, 0.6433], ["Sr", 0.1312, 0.0952, 0.6747], ["O", 0.6614, 0.4916, 0.6565], ["Sr", 0.1697, 0.5018, 0.7905], ["Sr", 0.9008, 0.2253, 0.6875], ["Ti", 0.3403, 0.3274, 0.5427], ["O", 0.9191, 0.0281, 0.7382], ["Ti", 0.855, 0.3822, 0.8527], ["O", 0.5827, 0.9844, 0.4621], ["H", 0.6235, 0.3557, 0.2247], ["H", 0.1141, 0.5619, 0.1971], ["H", 0.4458, 0.8348, 0.2118], ["H", 0.4485, 0.0723, 0.2037], ["H", 0.0771, 0.0622, 0.8934], ["H", 0.2133, 0.3391, 0.8746], ["H", 0.0849, 0.4892, 0.9088], ["H", 0.778, 0.9231, 0.9148]]}, "definitions": "The barrier for holes is the channel's valence edge less the insulator's, and that for electrons is the insulator's conduction edge less the channel's. By our own rule, the glass's valence edge passes over one filled level for every 20 anions, which in oxides usually puts it 0.2 to 0.7 eV under the highest, and with nitrogen can put it further. Its conduction edge passes over up to as many empty levels that are spread over fewer than ten atoms.", "run_times": ["r²SCAN and HSE06 on the channel in our DFT code, 2 runs (3 to 12 atoms): 22 to 28 s each on 16 vCPUs (AMD EPYC, Intel Xeon).", "melt, quench and vibrations of the glass with PET-MAD, 6 runs (105 atoms): 3,037 to 3,179 s each on 4 vCPUs (AMD EPYC).", "r²SCAN relaxation of the glass in our DFT code, 6 runs (105 atoms): 158 to 1,038 s each on 16 vCPUs (AMD EPYC, Intel Xeon).", "levels of the glass in our DFT code, once with HSE06 and twice with dielectric-dependent PBE0, 6 runs (105 atoms): 430 to 1,844 s each on 16 vCPUs (AMD EPYC, Intel Xeon).", "melt and quench of the film with PET-MAD, 16 runs (127 atoms): 1,414 to 2,764 s each on 4 vCPUs (AMD EPYC, Intel Xeon).", "relaxation of the sheet on the film with PET-MAD and D3, 16 runs (163 atoms): 468 to 763 s each on 4 vCPUs (AMD EPYC).", "r²SCAN+rVV10 relaxation of the stack in our DFT code, 16 runs (163 atoms): 71 to 188 s each on 16 vCPUs (AMD EPYC, Intel Xeon)."]}